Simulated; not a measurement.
{"formula": "La2Ir3AuSi4", "space_group": "P-4m2", "property": "electric field gradients and quadrupole couplings", "method": {"name": "r²SCAN", "program": "dft", "known_error": "These runs use's own PAW data, which differ from the ground state's."}, "notes": ["The gradients are for atoms at rest. Vzz is the tensor's principal value of largest size. A coupling is the size of eQVzz/h, for the isotope's tabulated quadrupole moment Q (Stone, IAEA, INDC(NDS)-0833, 2021). A site's number counts its element's sites in the structure's order.", "Spin–orbit coupling is left out, which can move the gradients at and beside Ir and Au. In our tests it moved some heavy elements' by next to nothing, and Bi's in Bi₂Se₃ by over half."], "caution": "Some of these results are doubtful; see the notes after them.", "values": {"sites": {"La": {"Vzz_1e21_V_per_m2": 6.74, "asymmetry": 0.49, "isotope": "139La", "quadrupole_coupling_size_MHz": 33.6, "highest_NQR_line_MHz": 7.02}, "Ir1": {"Vzz_1e21_V_per_m2": -12.2, "asymmetry": 0.0, "isotope": "191Ir", "quadrupole_coupling_size_MHz": 241, "highest_NQR_line_MHz": 121}, "Ir2": {"Vzz_1e21_V_per_m2": -1.76, "asymmetry": 0.98, "isotope": "191Ir", "quadrupole_coupling_size_MHz": 34.7, "highest_NQR_line_MHz": 19.9}, "Au": {"Vzz_1e21_V_per_m2": 8.53, "asymmetry": 0.0, "Vzz_axis": "along c", "isotope": "197Au", "quadrupole_coupling_size_MHz": 113, "highest_NQR_line_MHz": 56.4}, "Si1": {"Vzz_1e21_V_per_m2": -2.28, "asymmetry": 0.0}, "Si2": {"Vzz_1e21_V_per_m2": -2.26, "asymmetry": 0.0}, "Si3": {"Vzz_1e21_V_per_m2": 1.99, "asymmetry": 0.46}}}, "structure": {"cell": {"a": 4.267, "c": 9.962}, "sites": [["La", "2g", 0, 0.5, 0.2598], ["Ir", "1a", 0, 0, 0], ["Ir", "2g", 0, 0.5, 0.6218], ["Au", "1b", 0.5, 0.5, 0], ["Si", "1c", 0.5, 0.5, 0.5], ["Si", "1d", 0, 0, 0.5], ["Si", "2g", 0, 0.5, 0.8627]], "relaxed_in": "r²SCAN", "starting_structure": "a calculated one from the Alexandria database"}, "ground_state": {"method": "r²SCAN", "program": "dft", "energy_above_hull_meV_per_atom": 71, "magnetic_order": "none"}, "notes_on_the_results": {"notes": ["At Au, a coarser mesh of k-points changes the gradient by 6%.", "By Löwdin's projections in the DFT code, Au's d orbitals hold 9.52 electrons, and dxy + dx²−y² − (dxz + dyz)/2 − dz² is +0.01, with z along the axis of Vzz. These counts move charge from anions to cations, so they compare only between sites with like neighbours, and to about 0.03 electron. A positive imbalance makes Vzz more positive, but uneven p orbitals, which aren't counted, often outweigh it.", "The gradient at Au is less sure than the known error says. Those of linear gold(I) were 11 to 38% too small, and those of square-planar gold(III) up to 1.9 mm/s off, most of all where the measured one is near zero.", "The gradient at Ir1 and Ir2 is less sure than the known error says.", "At La, Ir1, Ir2, Si1, Si2 and Si3, a coarser mesh of k-points may change the gradient by up to a quarter, or by 0.04 × 10²¹ V/m² where it is small.", "Where the asymmetry is near 1, Vzz's sign and axis say little."]}, "run_times": {"this_property": ["r²SCAN single point with electric field gradients (10 atoms, 2,250 k-points): 2.7 min on 4 vCPUs (Intel Xeon).", "r²SCAN single point with electric field gradients on a coarser k-mesh as a check (10 atoms, 1,024 k-points): 66 s on 4 vCPUs (Intel Xeon).", "r²SCAN single point (10 atoms, 486 k-points): 30 s on 4 vCPUs (AMD EPYC).", "Together these used 17 vCPU-minutes."]}}